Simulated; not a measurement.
{"formula": "Cu2MgSbS4", "space_group": "I-42m", "property": "plasma frequency and Fermi velocity", "method": {"name": "r²SCAN", "program": "The DFT code and BoltzTraP2 26.3.1", "known_error": "In our tests on 28 metals, its plasma frequencies missed the measured ones by 13% in the median and were mostly too high, most of all in the magnets Fe and FeSn, at 1.7 and 2.6 times the measured."}, "notes": ["BoltzTraP2 interpolated the bands from 114 irreducible k-points. The sums over the Fermi surface are at 300 K, without spin–orbit coupling. The plasma frequency is Drude's, unscreened. All electrons are taken to have one mean free path λ, which isn't calculated. Correlations that make electrons heavier are left out."], "values": {"plasma_frequency_eV": 1.75, "rms_fermi_velocity_1e5_m_per_s": 2.45, "resistivity_times_mean_free_path_1e-16_ohm_m2": 40.0, "lowest_plasma_frequency_eV": 1.29, "highest_plasma_frequency_eV": 1.95, "resistivity_times_mean_free_path_along_best_axis_1e-16_ohm_m2": 33.9, "resistivity_times_mean_free_path_along_worst_axis_1e-16_ohm_m2": 62.9}, "structure": {"cell": {"a": 5.576, "c": 10.96}, "sites": [["Cu", "4d", 0, 0.5, 0.25], ["Mg", "2a", 0, 0, 0], ["Sb", "2b", 0, 0, 0.5], ["S", "8i", 0.2417, 0.2417, 0.1407]], "relaxed_in": "r²SCAN", "starting_structure": "a calculated one from the Alexandria database"}, "ground_state": {"method": "r²SCAN", "program": "dft", "energy_above_hull_meV_per_atom": 121, "magnetic_order": "none"}, "notes_on_the_results": {"notes": ["The plasma frequency is 1.95 eV in the ab plane and 1.29 along c, with a root mean square of 1.75. On their own k-mesh, these sums have 0.42 states per eV and atom at the Fermi level.", "The resistivity times λ is 33.9 × 10⁻¹⁶ Ω m² in the ab plane and 62.9 along c, with a harmonic mean of 40.0."]}, "run_times": {"this_property": ["r²SCAN single point with band energies, 2 runs (8 atoms, 245 k-points): 9 s (bands at 50 k-points) and 14 s (bands at 114 k-points) on 4 vCPUs (AMD EPYC).", "r²SCAN single point with band energies (8 atoms, 245 k-points, bands at 320 k-points): 53 s on 16 vCPUs (Intel Xeon).", "BoltzTraP2, band interpolation and Boltzmann transport, 2 runs (8 atoms, 3 bands): 2 s (50 irreducible k-points) and 2 s (114 irreducible k-points) on 4 vCPUs (AMD EPYC).", "Together these used 16 vCPU-minutes."]}}